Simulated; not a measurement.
{"formula": "Mg5Rh4Pd", "space_group": "P4/mmm", "property": "Bader charges", "method": {"name": "r²SCAN, with Bader's analysis of the density", "program": "our DFT code", "known_error": "In our tests on over 100 crystals, our DFT code's and VASP's mean charges of an element differed by 0.01 e in the median, and by about 0.3 e at most, in perchlorates, where our DFT code's match a calculation with all the electrons."}, "notes": ["Sites are numbered by element in the order of the structure's list, and are given only where an element's atoms differ by 0.05 e or more.", "A Bader charge is not an oxidation state: in a salt it's usually smaller, and in an alloy it also counts how the atoms share the space.", "Our own script averages the atoms' charges, and gives any maximum of the density on a bond between two like atoms of a non-metal or metalloid to those atoms.", "Electrons between the atoms, as in an electride, count as an atom's unless the density has a maximum there."], "structure": {"cell": {"a": 3.105, "c": 15.477}, "sites": [["Mg", "1a", 0, 0, 0], ["Mg", "2g", 0, 0, 0.1979], ["Mg", "2g", 0, 0, 0.3949], ["Rh", "2h", 0.5, 0.5, 0.0988], ["Rh", "2h", 0.5, 0.5, 0.2978], ["Pd", "1d", 0.5, 0.5, 0.5]], "relaxed_in": "r²SCAN", "starting_structure": "a calculated one from the Alexandria database"}, "values": {"mean_charges_e": {"Mg": 1.58, "Rh": -1.62, "Pd": -1.42}, "charges_of_unlike_sites_e": {"Rh1": -1.58, "Rh2": -1.67}, "mean_basin_volumes_Å3": {"Mg": 5.2, "Rh": 24.6, "Pd": 24.7}}, "ground_state": {"method": "r²SCAN", "program": "our DFT code", "energy_above_hull_meV_per_atom": 2, "magnetic_order": "none"}, "run_times": {"this_property": ["Our DFT code, r²SCAN single point with Bader charges (10 atoms, 576 k-points): 23 s on 4 vCPUs (AMD EPYC)."]}}